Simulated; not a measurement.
{"formula": "SrCu2O4", "space_group": "I4_1/a", "property": "point defect", "of": {"defect": "interstitial Sr"}, "method": {"name": "HSE06 supercell at one k-point, with the atoms held where r²SCAN left them after a search in PBEsol, and corrected for its size", "program": "VASP 6.6.1, with our DFT code for the band gap and the permittivities, and pydefect 0.10.1 for the correction"}, "notes": ["Charges from +2 to 0 were calculated, in a supercell of 70 atoms whose images lie 9.5 Å apart. There, at one mean-value k-point, away from Γ, VASP relaxed eight defect structures with PBEsol, and then, with r²SCAN, the best at each charge that the defect held. A relaxation stops, often at its first step in the second functional, once it is predicted to gain under 4 meV more in the first or 8 meV in the second, and that gain is counted. One that runs out of steps may have up to 50 meV left. The size correction (after Kumagai and Oba) uses a static permittivity of 9.6 to 14.7 by axis.", "Only its likeliest places were calculated, so a lower one may have been missed. Only the nearest neighbours are listed, so longer bonds may be left out.", "The remaining notes are on the crystal's structure and ground state.", "In our tests on oxides and fluorides of Cu or Ag that is beyond divalent, the gap in r²SCAN was typically 45 to 65% narrower than HSE06's, which may itself be too wide."], "caution": "Some of these results are doubtful; see the notes after them.", "values": {"host_band_gap_eV": 2.31, "stable_charges": [2, 1, 0], "further_charges_may_be_stable": true, "transition_levels": [{"charges": "+2/+1", "above_valence_band_eV": 0.18, "below_conduction_band_eV": 2.13}, {"charges": "+1/0", "above_valence_band_eV": 2.01, "below_conduction_band_eV": 0.3}]}, "structure": {"origin_choice": 2, "cell": {"a": 5.954, "c": 9.464}, "sites": [["Sr", "4a", 0, 0.25, 0.125], ["Cu", "8d", 0, 0, 0.5], ["O", "16f", 0.1426, 0.0103, 0.3283]], "relaxed_in": "r²SCAN", "starting_structure": "a calculated one, made by putting other elements into a structure from the Materials Project or the Crystallography Open Database and relaxing it with the learned potential PET-OMat"}, "ground_state": {"method": "r²SCAN", "program": "our DFT code", "energy_above_hull_meV_per_atom": 0, "magnetic_order": "none"}, "notes_on_the_results": {"notes": ["VASP then ran HSE06 on three of the defect's structures and on the perfect cell, with the atoms held. Those are the states that were stable in r²SCAN or might become so, and the hybrid hasn't tested any other charge. The valence-band top is the perfect cell's highest level, moved by r²SCAN's step from its k-point to the true top, and the gap of 2.3 eV is HSE06's by our DFT code.", "As the Fermi level rises through the gap, the defect's charge goes from +2 to +1, then 0. (+2/+1) lies 0.18 eV above the valence-band top and 2.13 eV below the conduction-band bottom. (+1/0) lies 2.01 eV above the valence-band top and 0.30 eV below the conduction-band bottom. No negative state was found to be stable in the gap.", "Counting from the valence-band top, the study from r²SCAN's energies, in the same gap, has (+2/+1) at 0.68 eV; (+1/0) at 1.75 eV.", "At a charge of +2, it has 5 O at 2.24 to 2.56 Å and 1 Sr at 2.68 Å, and one Sr atom has moved 1.3 Å away from it. At a charge of +1, with one unpaired electron and 59% of the atoms' spin on one Cu, it has 6 O at 2.24 to 2.57 Å and 2 Cu at 2.62 to 2.70 Å, and one Cu atom has moved 1.6 Å away from it. At a charge of 0, it has 6 O at 2.24 to 2.59 Å and 2 Cu at 2.62 to 2.70 Å, and one Cu atom has moved 1.7 Å away from it.", "No run was made at a negative charge, since the search stops where PBEsol shows no level of the defect's own for more electrons, so such a state isn't ruled out. That near the valence-band top, and at so high a charge, (+2/+1) may not lie in the gap at all, given the error of the correction for the cell's size."], "on_the_method": {"known_error": "This sort of defect wasn't checked systematically, but donors' levels deeper than 0.1 eV were 0.3 eV from measured ones on average, and anion vacancies' 0.5 eV."}}, "run_times": {"this_property": ["Our DFT code, r²SCAN single point (14 atoms, 4×4×4 k-mesh): 5 s on 4 vCPUs (Intel Xeon 6975P-C).", "Our DFT code, HSE06 single point with band energies (14 atoms, 5×5×5 k-mesh, bands at 1 k-point): 53 s on 16 vCPUs (Intel Xeon).", "Our DFT code, r²SCAN single point with band energies (14 atoms, 5×5×5 k-mesh, bands at 4 k-points): 5 s on 4 vCPUs (AMD EPYC).", "Our DFT code, r²SCAN DFPT Γ-point phonons, permittivity and Born charges with their ground state (14 atoms, 128 k-points, further k-points of its own for the field's response): 48 s on 16 vCPUs (Intel Xeon).", "pydefect, finite-size charge corrections, 10 runs: 2 to 3 s each on 4 vCPUs (AMD EPYC), summing to 24 s.", "Its runs, timed or not, include those on the perfect crystal, and the semilocal search for the defect's structures."]}}